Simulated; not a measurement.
{"formula": "TaNi2Cu", "space_group": "I4/mmm", "property": "optical response and colour of a metal", "method": {"name": "r²SCAN", "program": "dft", "known_error": "In our tests on 21 metals, its reflectance near 633 nm missed the measured one by 4 percentage points in the median, but by 19 to 28 in copper, TiN and AuAl₂, and in an earlier test by 38 in VN."}, "notes": ["The spectrum is that of independent particles, without local fields or spin–orbit coupling. The free electrons' damping isn't calculated, but taken as 0.1 eV. The transitions between bands are smeared by 0.1 eV, and their lifetimes, which would smooth peaks and dips, are left out.", "A reflectance is a flat surface's at normal incidence, and the colour is that of its mirror reflection in daylight. They and ε are means over polarisations. The film is free-standing and has that mean ε, and the sunlight is AM1.5G. The sphere is far smaller than the wavelength, and a value for a range is a mean over photon energy. The dip is the lowest clear local minimum from 390 to 750 nm, and its place is only rough.", "r²SCAN puts the filled d bands of Cu too high, so any transitions from them begin too low, in a true metal by some tenths of an eV.", "The lowest plasmon is taken as the first energy at which ε₁ rises through zero with an ε₂ under 2, or under 5 if that zero is sharp. The strongest peak of energy loss can lie far higher. Over 8 eV ε₁ often grazes zero, so the plasmon can be many eV wide, and another zero could have counted. Its energy hasn't been tested against measurement."], "values": {"unscreened_plasma_energy_of_free_electrons_eV": 2.63, "least_unscreened_plasma_energy_over_polarisations_eV": 2.21, "polarisation_of_plasmon_and_onset": "across c", "lowest_plasmon_eV": 15.28, "interband_onset_eV": null, "reflectance_percent": {"450 nm": 50, "550 nm": 55, "633 nm": 57, "650 nm": 55}, "permittivity_at_633_nm": {"ε1": 15, "ε2": 32}, "dip_in_reflectance": {"wavelength_nm": 450, "reflectance_percent": 50}, "interband_ε2": {"0.5 eV": 50, "0.75 eV": 37, "1 eV": 27, "1.25 eV": 24, "1.5 eV": 22, "2 eV": 32, "3 eV": 22, "5 eV": 11}, "colour_CIELAB": {"L*": 79, "a*": 1, "b*": 4, "C*": 4}, "sunlight_absorbed_by_an_opaque_piece_percent": 46, "daylight_through_a_10_nm_film_percent": 16, "width_of_hyperbolic_range_eV": 0.0, "absorption_of_a_small_sphere_in_water_um2_per_um3": {"400 to 700 nm": 9.1, "700 to 1350 nm": 3.9}, "mean_interband_ε2_from_800_to_2500_nm": 30}, "structure": {"cell": {"a": 3.715, "c": 7.158}, "sites": [["Ta", "2a", 0, 0, 0], ["Ni", "4d", 0, 0.5, 0.25], ["Cu", "2b", 0, 0, 0.5]], "relaxed_in": "r²SCAN", "starting_structure": "a calculated one from the Alexandria database"}, "ground_state": {"method": "r²SCAN", "program": "dft", "energy_above_hull_meV_per_atom": 55, "magnetic_order": "none"}, "notes_on_the_results": {"notes": ["The free electrons' plasma energy is 2.63 eV (2.8 across c and 2.2 along c). The plasmon is given for light polarised across c, where the crystal conducts best. That polarisation's ε₁ first rises through zero at 0.39 eV, but with an ε₂ of 67 that is too damped to count as a plasmon. The lowest zero that is sharp, or has little loss, is the plasmon at 15.28 eV.", "Up to 8 eV, the mean ε₂ of the transitions between bands has a local peak of 32 at 2.0 eV. For light polarised across c, the ε₂ of the transitions between bands is already over 1 at 0.3 eV, the lowest energy that is looked at, so no onset is given. A clear window, in which it stays under 1 just above the plasmon, is looked for only where the plasmon lies under 5 eV.", "At 633 nm, depending on the polarisation, it reflects 55% across c and 60% along c, a contrast of 6 points by the unrounded values.", "The absorption of a small sphere of it in water has no strong, clear peak between 0.5 and 5 eV, but rises to 48 μm² per μm³ by 5 eV. The sphere's plasmon needs ε₁ near −3.5 and a small ε₂.", "From 3.81 eV to 4.17 eV, ε₁ is negative for one polarisation and positive for another, and that is the widest of several such stretches. But to count as hyperbolic it has to be larger in size than ε₂ in both, and no such range is 0.05 eV wide. Within that stretch it comes nearest at 4.00 eV, where ε is −1.6 + 16i across c and 1.6 + 21i along c."]}, "run_times": {"this_property": ["r²SCAN single point with independent-particle optics (4 atoms, 1,152 k-points, 288-point k-mesh for the optics, 67 bands, k·p interpolation between the k-points): 35 s on 4 vCPUs (Intel Xeon)."]}}